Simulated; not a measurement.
{"material": "amorphous SiO₂/largely crystalline HfO₂ with an oxide layer of 50% Lu and 50% Mo", "family": "dipole layers between amorphous silica and largely crystalline hafnia", "design": {"dopant": "Lu", "codopant": "Mo", "share": 50}, "added_cations_1e14_per_cm2": {"Lu": 3.63, "Mo": 3.63}, "method": "Learned potentials made this structure. NEP89 quenched the two films, and PET-MAD relaxed them, and then, with every mass set to 25 u, melted the middle of the stack at 5000 K, held it at 3200 K for 4.5 ps, cooled it to 1400 K in 9 ps and then to 100 K, and relaxed it. r²SCAN at 500 eV (PAW, Γ point, dipole correction) then relaxed it for up to 12 steps, towards 0.12 eV/Å. Atoms tagged 0 stayed where the potentials put them, and those tagged 2 moved as one body. The undoped stacks' and crystalline oxides' values were calculated beforehand in the DFT code, with the same PAW files. A threshold shift is the vacuum step of a blank, which is the same stack with a layer of HfO₂, less this stack's.", "check_against_measurements": "This method missed its check: for six elements, differences between mean shifts were 0.32 V off, where 0.25 was allowed and predicting no change gives 0.44. That supports a large change's direction, and not its size. The other quantities are unchecked. No measured shift was compared for Lu. No measured shift was compared for Mo.", "limits": "There is no silicon channel, gate metal or fixed charge, and the layer was put at the interface by hand. The potentials have no explicit long-range electrostatics. PET-MAD's energies favour large dipoles more than r²SCAN's do, so it probably exaggerates differences between layers. The slab's free faces can set its gap. The melt's height is fixed by an assumed volume for each oxide, which the added thickness mostly repeats.", "note": "This is one small glass. Its step scatters from glass to glass by 0.6 to 1.2 V, depending on the layer, so only the mean of many is a prediction. A state's shares are as the DFT code divides it among the atoms, and another division would give other shares.", "zero_of_the_shifts": "The blank only adds HfO₂ to HfO₂, which should shift nothing, yet its vacuum step lies 0.26 ± 0.05 V from that of the stack with no layer, for an unknown cause. So the zero of these shifts is unsure by about that much, and those from the blank were mostly more negative than the measured ones. This layer's mean shift is negative from the blank and positive from the stack with no layer, so the calculation doesn't show which way it moves a threshold.", "threshold_shift_of_all_cells_V": {"mean": -0.122, "standard_error": 0.081, "cells": 127, "mean_from_the_stack_with_no_layer": 0.147}, "r2SCAN": {"vacuum_step_hafnia_less_silica_eV": -0.899, "slab_gap_eV": 2.951, "highest_filled_state_shares": {"Si": 0.01, "O": 0.88, "Hf": 0.0, "Lu": 0.11, "Mo": 0.01}, "lowest_empty_state_shares": {"Si": 0.0, "O": 0.39, "Hf": 0.04, "Lu": 0.02, "Mo": 0.56}, "threshold_shift_V": -0.953, "largest_force_left_eV_per_angstrom": 0.117, "dopants": {"Lu": {"effective_coordination_number": 4.95, "oxygen_bond_angstrom": 2.195, "share_of_its_oxygens_on_Si": 0.14, "share_of_its_oxygens_on_Hf": 0.43}, "Mo": {"effective_coordination_number": 3.93, "oxygen_bond_angstrom": 1.769, "share_of_its_oxygens_on_Si": 0.0, "share_of_its_oxygens_on_Hf": 0.44}}, "Si_O_Si_bridges": 47, "oxygens_on_one_Si": 2, "O_O_bonds": 0}, "structure_from_the_learned_potentials": {"cell_angstrom": [10.5, 10.5, 30.0], "elements": "Si Si Si O O O O O Si O O O O O O O O O Si O Si O O O Si O O O O O Si O Si O O Si Si O Si Si Si O O O Si O O O Si O O Si O Si Si O O O O O O O O Si O O O Si Si O Si Si Hf O O Hf Hf O Hf O O O O O O Hf O Hf O Hf Hf O O Hf Hf O O O O Hf O O Hf O O O O Hf Hf Hf O Hf O O O O O Hf O O O O O Hf O Hf Hf O Hf O O O Hf O Hf O O O O O Hf O O O Lu O Lu O O O Lu O O O O Lu O O O Mo O O O O Mo O Mo Mo O O", "tags": "10100011001001011011010010101011010110001111011001101101000110010101100012212221222112122222121212221112112111221111212111212122111122222121112111111111111111111111111111", "positions_angstrom": [[4.905, 8.044, 11.396], [5.356, 6.507, 5.93], [5.602, 1.479, 9.289], [4.18, 5.397, 5.769], [1.628, 4.806, 5.697], [1.114, 8.47, 7.864], [4.837, 2.054, 10.603], [4.75, 3.872, 12.491], [8.049, 5.33, 6.142], [6.78, 2.412, 8.595], [0.047, 1.512, 12.529], [6.089, 2.103, 6.078], [2.906, 4.525, 7.993], [2.827, 2.068, 12.474], [0.042, 10.028, 6.065], [8.716, 3.187, 11.638], [5.033, 6.599, 12.157], [6.75, 5.894, 5.336], [2.95, 5.586, 9.197], [5.779, 9.298, 12.001], [1.043, 8.726, 6.272], [5.464, 7.923, 9.877], [2.514, 9.02, 5.712], [9.442, 9.755, 8.398], [0.351, 1.801, 9.542], [4.476, 9.098, 7.616], [3.323, 8.388, 11.297], [7.927, 3.803, 6.65], [1.806, 10.109, 12.502], [8.487, 1.21, 6.847], [9.667, 4.186, 10.795], [1.618, 1.247, 10.377], [0.017, 8.71, 9.022], [10.405, 5.179, 11.885], [3.513, 2.834, 6.056], [1.584, 1.155, 12.011], [9.103, 1.606, 11.715], [0.571, 7.324, 5.611], [4.574, 1.642, 6.429], [4.758, 7.742, 8.45], [4.47, 2.262, 12.215], [9.488, 1.175, 10.192], [6.437, 0.15, 9.835], [5.261, 1.307, 13.194], [0.358, 5.767, 6.05], [0.277, 3.383, 9.91], [0.891, 9.195, 10.278], [5.62, 6.753, 7.512], [9.351, 6.058, 8.576], [1.601, 5.848, 10.069], [8.831, 5.035, 9.716], [4.083, 9.208, 6.035], [4.064, 5.083, 10.261], [1.314, 5.954, 11.659], [9.804, 0.37, 7.269], [9.732, 7.371, 9.408], [4.896, 7.964, 5.311], [0.142, 5.61, 7.671], [4.504, 1.344, 8.034], [7.818, 0.686, 12.113], [2.626, 5.444, 12.446], [0.369, 1.413, 7.974], [4.37, 0.25, 5.611], [4.159, 5.227, 11.881], [9.456, 5.36, 5.315], [0.993, 7.495, 12.152], [3.315, 7.041, 8.616], [1.792, 8.813, 11.553], [7.126, 9.967, 11.161], [8.207, 6.273, 7.462], [3.06, 4.377, 6.37], [7.349, 2.369, 7.058], [6.414, 7.249, 19.051], [9.855, 5.332, 24.633], [6.358, 8.139, 24.688], [8.241, 10.382, 20.538], [1.108, 9.29, 24.257], [9.857, 0.082, 24.634], [8.106, 4.039, 24.262], [6.224, 5.169, 18.857], [1.107, 7.82, 22.867], [1.105, 5.295, 22.675], [2.856, 5.332, 24.629], [7.85, 8.67, 19.509], [7.797, 0.526, 15.555], [2.857, 1.456, 23.159], [9.897, 9.195, 20.921], [8.109, 9.289, 24.262], [6.354, 2.889, 24.689], [6.356, 1.453, 23.164], [1.106, 4.04, 24.257], [8.104, 2.568, 22.875], [9.842, 4.035, 20.609], [2.858, 6.706, 23.159], [7.841, 4.823, 20.486], [4.615, 0.045, 22.676], [8.377, 6.257, 19.116], [2.858, 8.142, 24.684], [4.612, 5.296, 22.677], [4.607, 4.039, 24.259], [4.016, 3.948, 18.583], [2.869, 6.527, 21.016], [1.079, 10.347, 20.594], [8.107, 7.819, 22.873], [5.029, 8.687, 19.695], [6.416, 0.646, 20.966], [8.106, 5.292, 22.679], [2.87, 7.98, 19.346], [9.779, 7.712, 19.478], [2.779, 2.472, 19.332], [4.609, 7.82, 22.871], [9.854, 1.453, 23.162], [8.9, 0.592, 18.782], [1.186, 3.793, 18.775], [4.71, 8.251, 14.585], [6.288, 6.429, 20.998], [8.106, 0.043, 22.679], [5.969, 3.14, 18.721], [6.356, 5.33, 24.636], [9.874, 1.31, 21.003], [9.662, 8.156, 17.218], [2.818, 3.939, 20.789], [1.105, 0.045, 22.675], [9.899, 2.504, 19.225], [9.86, 8.141, 24.685], [4.546, 10.47, 20.513], [4.61, 9.29, 24.26], [1.104, 2.568, 22.868], [1.098, 5.133, 20.566], [2.795, 1.23, 20.986], [6.029, 3.718, 20.78], [10.103, 6.553, 21.06], [6.358, 6.703, 23.163], [4.607, 2.57, 22.87], [9.856, 6.704, 23.161], [6.357, 0.08, 24.638], [2.858, 0.082, 24.628], [6.664, 2.802, 16.822], [2.855, 2.892, 24.683], [8.961, 6.345, 14.803], [4.52, 5.16, 20.481], [2.752, 9.224, 20.908], [9.857, 2.891, 24.686], [4.728, 1.598, 19.228], [2.534, 5.276, 17.55], [3.139, 8.094, 17.04], [10.368, 10.346, 17.411], [1.049, 1.178, 18.954], [3.275, 10.154, 18.562], [2.983, 2.067, 17.125], [6.073, 10.143, 14.244], [9.738, 2.15, 16.982], [0.086, 8.39, 14.53], [0.913, 9.04, 18.93], [7.602, 8.794, 14.018], [8.941, 7.905, 12.962], [1.282, 6.488, 18.97], [0.994, 6.063, 16.113], [8.394, 3.064, 14.584], [8.161, 2.188, 16.005], [6.055, 7.601, 17.024], [1.658, 10.348, 16.151], [4.661, 0.013, 15.994], [4.081, 6.442, 18.8], [3.188, 0.334, 16.901], [4.028, 5.742, 15.915], [10.175, 7.182, 15.726], [4.519, 7.422, 16.109], [7.983, 3.159, 19.188], [8.221, 8.814, 11.156]]}, "structure_after_r2SCAN": {"cell_angstrom": [10.5, 10.5, 30.0], "elements": "Si Si Si O O O O O Si O O O O O O O O O Si O Si O O O Si O O O O O Si O Si O O Si Si O Si Si Si O O O Si O O O Si O O Si O Si Si O O O O O O O O Si O O O Si Si O Si Si Hf O O Hf Hf O Hf O O O O O O Hf O Hf O Hf Hf O O Hf Hf O O O O Hf O O Hf O O O O Hf Hf Hf O Hf O O O O O Hf O O O O O Hf O Hf Hf O Hf O O O Hf O Hf O O O O O Hf O O O Lu O Lu O O O Lu O O O O Lu O O O Mo O O O O Mo O Mo Mo O O", "tags": "10100011001001011011010010101011010110001111011001101101000110010101100012212221222112122222121212221112112111221111212111212122111122222121112111111111111111111111111111", "positions_angstrom": [[4.869, 8.101, 11.394], [5.356, 6.507, 5.93], [5.575, 1.524, 9.287], [4.18, 5.397, 5.769], [1.628, 4.806, 5.697], [1.114, 8.47, 7.864], [4.789, 2.151, 10.559], [4.737, 3.947, 12.495], [8.049, 5.33, 6.142], [6.78, 2.412, 8.595], [0.031, 1.522, 12.504], [6.089, 2.103, 6.078], [2.906, 4.525, 7.993], [2.798, 2.137, 12.446], [0.042, 10.028, 6.065], [8.716, 3.202, 11.619], [5.015, 6.667, 12.171], [6.75, 5.894, 5.336], [2.94, 5.592, 9.198], [5.71, 9.372, 11.997], [1.043, 8.726, 6.272], [5.445, 7.948, 9.882], [2.514, 9.02, 5.712], [9.442, 9.755, 8.398], [0.351, 1.813, 9.534], [4.476, 9.098, 7.616], [3.285, 8.409, 11.261], [7.927, 3.803, 6.65], [1.819, 10.145, 12.496], [8.487, 1.21, 6.847], [9.679, 4.197, 10.792], [1.614, 1.251, 10.365], [0.017, 8.71, 9.022], [10.418, 5.173, 11.887], [3.513, 2.834, 6.056], [1.576, 1.183, 12.0], [9.09, 1.621, 11.685], [0.571, 7.324, 5.611], [4.574, 1.642, 6.429], [4.758, 7.742, 8.45], [4.432, 2.36, 12.165], [9.482, 1.192, 10.167], [6.364, 0.192, 9.843], [5.257, 1.42, 13.116], [0.358, 5.767, 6.05], [0.286, 3.395, 9.902], [0.856, 9.218, 10.288], [5.62, 6.753, 7.512], [9.351, 6.058, 8.576], [1.588, 5.866, 10.064], [8.834, 5.036, 9.712], [4.083, 9.208, 6.035], [4.057, 5.124, 10.269], [1.3, 5.988, 11.655], [9.804, 0.37, 7.269], [9.725, 7.374, 9.406], [4.896, 7.964, 5.311], [0.142, 5.61, 7.671], [4.504, 1.344, 8.034], [7.792, 0.73, 12.078], [2.614, 5.497, 12.447], [0.369, 1.413, 7.974], [4.37, 0.25, 5.611], [4.145, 5.299, 11.885], [9.456, 5.36, 5.315], [0.974, 7.52, 12.153], [3.315, 7.041, 8.616], [1.764, 8.841, 11.56], [7.05, 10.024, 11.167], [8.207, 6.273, 7.462], [3.06, 4.377, 6.37], [7.349, 2.369, 7.058], [6.189, 7.806, 18.962], [9.623, 5.903, 24.532], [6.126, 8.71, 24.588], [8.014, 10.935, 20.437], [0.876, 9.861, 24.157], [9.625, 0.653, 24.534], [7.873, 4.611, 24.162], [6.016, 5.721, 18.75], [0.875, 8.391, 22.766], [0.873, 5.867, 22.574], [2.623, 5.904, 24.528], [7.619, 9.224, 19.413], [7.639, 0.957, 15.479], [2.625, 2.028, 23.058], [9.667, 9.753, 20.829], [7.876, 9.86, 24.161], [6.121, 3.461, 24.589], [6.124, 2.024, 23.063], [0.874, 4.611, 24.156], [7.872, 3.14, 22.775], [9.622, 4.591, 20.503], [2.625, 7.278, 23.058], [7.626, 5.385, 20.385], [4.383, 0.617, 22.576], [8.154, 6.814, 19.019], [2.625, 8.714, 24.584], [4.38, 5.868, 22.576], [4.375, 4.611, 24.159], [3.809, 4.494, 18.502], [2.641, 7.09, 20.924], [0.847, 10.91, 20.499], [7.875, 8.39, 22.772], [4.794, 9.246, 19.599], [6.193, 1.198, 20.86], [7.874, 5.864, 22.578], [2.645, 8.538, 19.266], [9.554, 8.271, 19.395], [2.562, 3.008, 19.222], [4.377, 8.392, 22.77], [9.622, 2.025, 23.061], [8.686, 1.134, 18.681], [0.966, 4.339, 18.678], [4.48, 8.619, 14.479], [6.058, 6.995, 20.894], [7.874, 0.615, 22.579], [5.752, 3.698, 18.622], [6.124, 5.901, 24.535], [9.643, 1.874, 20.893], [9.485, 8.669, 17.123], [2.586, 4.494, 20.685], [0.873, 0.617, 22.574], [9.674, 3.064, 19.12], [9.628, 8.713, 24.584], [4.322, 11.027, 20.42], [4.378, 9.861, 24.159], [0.872, 3.14, 22.767], [0.868, 5.687, 20.479], [2.555, 1.79, 20.881], [5.813, 4.283, 20.682], [9.864, 7.105, 20.961], [6.126, 7.275, 23.062], [4.375, 3.142, 22.769], [9.624, 7.276, 23.06], [6.125, 0.651, 24.537], [2.626, 0.654, 24.527], [6.434, 3.245, 16.738], [2.622, 3.464, 24.582], [8.786, 6.642, 14.885], [4.293, 5.71, 20.401], [2.521, 9.791, 20.814], [9.625, 3.463, 24.586], [4.506, 2.16, 19.158], [2.33, 5.808, 17.507], [2.875, 8.591, 16.943], [10.148, 10.877, 17.316], [0.825, 1.732, 18.838], [3.065, 10.71, 18.446], [2.834, 2.58, 16.998], [5.995, 10.363, 14.289], [9.491, 2.714, 16.872], [-0.084, 8.66, 14.377], [0.693, 9.598, 18.845], [7.533, 9.011, 14.029], [8.766, 8.001, 12.95], [1.06, 7.04, 18.892], [0.82, 6.503, 16.072], [8.132, 3.523, 14.472], [7.925, 2.657, 15.902], [5.821, 8.179, 16.928], [1.418, 10.889, 16.041], [4.435, 0.442, 15.874], [3.875, 6.996, 18.723], [2.975, 0.845, 16.771], [3.841, 6.206, 15.894], [9.99, 7.597, 15.696], [4.276, 7.9, 16.056], [7.767, 3.724, 19.086], [8.12, 8.85, 11.114]]}, "run_times": ["melt and quench of 2 cells with the learned potential PET-MAD, 64 runs (170 atoms): 2,502 to 6,261 s each on 4 vCPUs (AMD EPYC, Intel Xeon).", "r²SCAN relaxation, 128 runs (170 atoms): 121 to 1,230 s each on 16 vCPUs (AMD EPYC, Intel Xeon).", "HSE06 single point, 4 runs (170 atoms): 420 to 879 s each on 16 vCPUs (AMD EPYC)."]}